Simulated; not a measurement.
{"formula": "LaZn2PN4", "space_group": "I-42m", "property": "Bader charges", "method": {"name": "r²SCAN, with Bader's analysis of the density", "program": "our DFT code", "known_error": "In our tests on over 100 crystals, our DFT code's and VASP's mean charges of an element differed by 0.01 e in the median, and by about 0.3 e at most, in perchlorates, where our DFT code's match a calculation with all the electrons."}, "notes": ["A Bader charge is not an oxidation state: in a salt it's usually smaller, and in an alloy it also counts how the atoms share the space.", "Our own script averages the atoms' charges, and gives any maximum of the density on a bond between two like atoms of a non-metal or metalloid to those atoms.", "The remaining notes are on the crystal's structure and ground state.", "The gap in r²SCAN is typically 20 to 30% too narrow, by our tests."], "structure": {"cell": {"a": 5.23, "c": 6.98}, "sites": [["La", "2a", 0, 0, 0], ["Zn", "4d", 0, 0.5, 0.25], ["P", "2b", 0, 0, 0.5], ["N", "8i", 0.1849, 0.1849, 0.3655]], "relaxed_in": "r²SCAN", "starting_structure": "a calculated one from the Alexandria database"}, "values": {"mean_charges_e": {"La": 1.96, "Zn": 1.07, "P": 3.52, "N": -1.9}, "mean_basin_volumes_Å3": {"La": 17.7, "Zn": 10.6, "P": 3.6, "N": 13.3}}, "ground_state": {"method": "r²SCAN", "program": "our DFT code", "energy_above_hull_meV_per_atom": 0, "magnetic_order": "none"}, "run_times": {"this_property": ["Our DFT code, r²SCAN single point with Bader charges (8 atoms, 384 k-points): 10 s on 4 vCPUs (AMD EPYC)."]}}